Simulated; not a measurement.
{"title": "Hydrogen abstraction by a radical, on α-cristobalite SiO₂(101) with 4.9 single silanols per nm²: first Zr(NMe₂)₄ binds at O–H and loses NMe₂ as HNMe₂; and in this step the radical H takes a hydrogen from the grafted group's NMe₂", "sort": "hydrogen abstraction by a radical", "process": "Steps of this sort occur in a plasma's half-cycle of atomic layer deposition. These molecules and this surface are one of many combinations that were calculated for comparison, and need not be a working process.", "equation": "O–Zr(NMe₂)₃* + H → O–Zr(NMe₂)₂(NMeCH₂)* + H₂", "notation": "A star marks what is bound to the surface. The atoms before a grafted atom count the surface's hydrogens that its ligands have taken, and it may be bonded to more. NMe₂ is dimethylamido.", "surface": "α-cristobalite SiO₂(101) with 4.9 single silanols per nm², carrying the product of O–H* + Zr(NMe₂)₄ → O–Zr(NMe₂)₃* + HNMe₂. Its Zr atom is bonded to one O and one OH of the face's own", "molecules": ["Zr(NMe₂)₄, tetrakis(dimethylamido)zirconium (TDMAZ)", "H, hydrogen atom"], "series": [{"series": "on α-cristobalite SiO₂(101) with 4.9 single silanols per nm²: first M(NMe₂)₄ binds at O–H and loses NMe₂ as HNMe₂; and in this step the radical H takes a hydrogen from the grafted group's NMe₂", "what_changes": "the central atom M", "here": "Zr"}, {"series": "on α-cristobalite SiO₂(101) with 4.9 single silanols per nm²: first ZrL₄ binds at O–H and loses L as HL; and in this step the radical H takes a hydrogen from the grafted group's L", "what_changes": "the ligand L", "here": "NMe₂"}, {"series": "on α-cristobalite SiO₂(101) with 4.9 single silanols per nm²: first a precursor of Zr binds at O–H and loses NMe₂ as HNMe₂; and in this step the radical H takes a hydrogen from the grafted group's NMe₂", "what_changes": "the rest of the precursor", "here": "Zr(NMe₂)₄"}, {"series": "on α-cristobalite SiO₂(101) with 4.9 single silanols per nm²: first Zr(NMe₂)₄ binds at O–H and loses NMe₂ as HNMe₂; and in this step the radical R takes a hydrogen from the grafted group's NMe₂", "what_changes": "the radical R", "here": "H"}], "method": {"slab": "The slab was cut from the bulk crystal, with two sheets of tetrahedra. Its lowest layers are held at the bulk's places, and their cut bonds are capped with H. Its top was annealed with the learned potential PET-MAD-S 1.6, and r²SCAN+rVV10 then chose among several forms. The cell has r²SCAN+rVV10's own lattice constants. For this record DFT relaxed all but the 40 held atoms of the slab's 139 (ZrSi₃₂C₆H₃₃N₃O₆₄), in a periodic cell of 12.86 by 12.86 Å at 99° (1.63 nm²) that is 27.5 Å high.", "dft": "Plane-wave PAW DFT in our DFT code, with a cutoff of 540 eV (around which the plane waves fade out), the Γ point alone, Gaussian smearing of 0.01 eV and a dipole correction. Each gas is one molecule in a box, at the same cutoff. Structures were converged on r²SCAN+rVV10's own forces, to 0.03 eV/Å unless a doubt says otherwise, by our optimiser, in which a learned potential only chooses the next point. Each energy is then a single point with a search for lower electronic states, magnetic ones included. The values in HSE06-D3(BJ), rev-vdW-DF2, RPBE and ωB97M-V are such single points on r²SCAN+rVV10's structures, and not those methods' own minima or saddles. RPBE has no dispersion term, so can put a state that dispersion binds, as it does a large adsorbed molecule, far too high.", "search": "The radical was set down by rule at the 2 most open sites, and the path was sought in DFT from there, with no wider search. Another path, or another reaction altogether, may exist.", "zero_point_terms": "They are harmonic, from the vibrations of 6 atoms at and around the reacting bonds, with all the others held. Each is for r²SCAN+rVV10's own states, and needn't suit a method whose value is between others.", "warnings": "The optimiser's points go through the program's interface for dynamics, which can warn of a trajectory's energy whenever the search jumps to an unrelated structure. A real change of electronic state at a given structure shows against its single point, and is then listed as a doubt."}, "known_errors": ["This sort of step hasn't been checked against measurements. Where 17 of our saddles' energies from the gas were set against experiments, mostly for small molecules on silicon and metals, r²SCAN+rVV10 was off by 0.38 eV on average (70% of their mean size), and too low in 16. On the same structures the error was 0.30 eV (55%) in rev-vdW-DF2, 0.28 eV (51%) in RPBE.", "On our structures, mostly of non-metals, VASP's single points repeated 133 of r²SCAN+rVV10's barriers to 0.008 eV on average (1% of their mean size), and 159 reaction energies to 0.012 eV (1%). A finer k-mesh moved such values by under 0.01 eV on average (under 1%), and by 0.17 eV at most.", "Energies are electronic ones, extrapolated to no smearing, with no zero-point, thermal or entropy terms and no spin–orbit coupling. They hold for this slab and coverage, and the slab's size wasn't varied for this case."], "doubts": ["Some of these results are doubtful; see the notes after them."], "reacting_bonds": {"site_and_mechanism": "from a CH₃ bonded to one N", "bonds_to_form": ["H140–H139"], "bonds_to_break": ["C133–H139"]}, "outcome": "No barrier was found along this path. DFT followed it downhill to the reacted state. It starts 0.10 eV below the reactants apart, with the gas's nearest atom 1.3 Å from one of the surface's. That took a rough scan of the bonds' lengths out of a shallow minimum, which rose by no more than 0.01 eV. The path's largest rise is from the path's end to the products apart.", "values": [{"quantity": "barrier from the path's start to its end", "definition": "No saddle was found, in r²SCAN+rVV10. The other methods didn't test that.", "eV": {"r²SCAN+rVV10": 0.0}}, {"quantity": "largest rise", "definition": "Each method's own largest rise from one state to a later one, between the reactants and the products, among the states that it calculated. In r²SCAN+rVV10 it's from the path's end to the products apart.", "eV": {"r²SCAN+rVV10": 0.1, "HSE06-D3(BJ)": 0.11, "rev-vdW-DF2": 0.1, "RPBE": 0.05, "ωB97M-V": 0.19}, "agreement": "The slab's 4 methods with dispersion span 0.09 eV.", "zero_point_term_to_add_eV": {"r²SCAN+rVV10": -0.06}}, {"quantity": "adsorption energy", "definition": "The energy of the path's start less that of the reactants apart. It's negative where the gas binds, before it reacts. That state is only where the aimed path led, and no other place was searched.", "eV": {"r²SCAN+rVV10": -0.1, "HSE06-D3(BJ)": 0.06, "rev-vdW-DF2": -0.16, "RPBE": 0.05, "ωB97M-V": 0.19}, "agreement": "The slab's 4 methods with dispersion disagree on the sign, and span 0.35 eV. RPBE, without dispersion, has the opposite sign to r²SCAN+rVV10.", "zero_point_term_to_add_eV": {"r²SCAN+rVV10": -0.01}}, {"quantity": "reaction energy", "definition": "The energy of the products apart less that of the reactants apart. It's negative where the step releases energy. The surface after was relaxed from this path's end, and may not be in its lowest form.", "eV": {"r²SCAN+rVV10": -0.78, "HSE06-D3(BJ)": -0.58, "rev-vdW-DF2": -0.89, "RPBE": -0.81, "ωB97M-V": -0.58}, "agreement": "The slab's 4 methods with dispersion agree on the sign, and span 0.31 eV, or 40% of r²SCAN+rVV10's value. RPBE, without dispersion, has the same sign as r²SCAN+rVV10.", "zero_point_term_to_add_eV": {"r²SCAN+rVV10": -0.09}}, {"quantity": "reaction energy before anything leaves", "definition": "The energy of the path's end less that of the reactants apart.", "eV": {"r²SCAN+rVV10": -0.87, "HSE06-D3(BJ)": -0.7, "rev-vdW-DF2": -0.99, "RPBE": -0.76, "ωB97M-V": -0.69}, "agreement": "The slab's 4 methods with dispersion agree on the sign, and span 0.30 eV, or 34% of r²SCAN+rVV10's value. RPBE, without dispersion, has the same sign as r²SCAN+rVV10.", "zero_point_term_to_add_eV": {"r²SCAN+rVV10": -0.03}}, {"quantity": "desorption energy of what leaves", "definition": "The energy of the products apart less that of the path's end. It includes the surface's relaxation afterwards, and no barrier to it was searched for.", "eV": {"r²SCAN+rVV10": 0.1, "HSE06-D3(BJ)": 0.11, "rev-vdW-DF2": 0.1, "RPBE": -0.05, "ωB97M-V": 0.11}, "agreement": "The slab's 4 methods with dispersion agree on the sign, and span 0.01 eV. RPBE, without dispersion, has the opposite sign to r²SCAN+rVV10.", "zero_point_term_to_add_eV": {"r²SCAN+rVV10": -0.06}}], "notes": ["A separate search over sites and conformers found no product of this equation alone that lies more than 0.05 eV below this path's."], "states": {"about": "All of these are r²SCAN+rVV10's, unless a key names another method. An atom's number is its place in the cell, and a bonded neighbour is any atom within about 1.3 times the sum of the covalent radii, which at a saddle can be a mere contact. Energies count from the surface before the step, with any arriving gas far away. Stiff vibrations are the harmonic ones above 1300 cm⁻¹, of the atoms around the reacting bonds alone. Atoms' moments are Hirshfeld's. A slab's gap and edges are those of the whole thin slab at its k-points, surface states and underside included, so they aren't the material's own. Where a molecule has no bound empty level, its LUMO is a state of its box. The dipole is the whole cell's, and is positive where its positive end is on top.", "in_order": [{"state": "the surface before the step", "is": "a minimum", "lengths_Å": {"C133–H139": 1.1}, "stiff_vibrations_per_cm": [1435, 1477, 1495, 2936, 2970, 3086], "bonded_neighbours_Å": {"C133": "H137 1.09, H139 1.10, H138 1.10, N132 1.44", "H139": "C133 1.10"}, "bader_charges_e": {"C133": 0.4, "H139": -0.02}, "gap_eV": {"r²SCAN+rVV10": 3.81, "HSE06-D3(BJ)": 4.58}, "band_edges_from_the_vacuum_eV": {"r²SCAN+rVV10": {"highest_filled": -4.99, "lowest_empty": -1.18}, "HSE06-D3(BJ)": {"highest_filled": -5.61, "lowest_empty": -1.03}}, "dipole_e_Å": 0.34}, {"state": "the arriving gas", "is": "an atom of H", "bonded_neighbours_Å": {"H140": "none"}, "bader_charges_e": {"H140": 0.0}, "moments_muB": {"molecule": 1.0, "H140": 1.0}}, {"state": "the path's start", "is": "a minimum", "energy_eV": -0.1, "lengths_Å": {"H140–H139": 1.31, "C133–H139": 1.16}, "stiff_vibrations_per_cm": [1396, 1418, 1460, 2002, 2962, 3093], "bonded_neighbours_Å": {"C133": "H137 1.09, H138 1.10, H139 1.16, N132 1.42", "H139": "C133 1.16", "H140": "none"}, "bader_charges_e": {"C133": 0.38, "H139": 0.04, "H140": -0.1}, "moments_muB": {"cell": 1.0, "H140": 0.65, "C133": 0.14}, "gap_eV": {"r²SCAN+rVV10": 2.17, "HSE06-D3(BJ)": 2.94}, "dipole_e_Å": 0.26}, {"state": "the path's end", "is": "a minimum", "energy_eV": -0.87, "lengths_Å": {"H140–H139": 0.74, "C133–H139": 3.45}, "stiff_vibrations_per_cm": [1487, 3118, 3237, 4383], "bonded_neighbours_Å": {"C133": "H137 1.08, H138 1.08, N132 1.35", "H139": "H140 0.74", "H140": "H139 0.74"}, "bader_charges_e": {"C133": 0.43, "H139": -0.01, "H140": 0.0}, "moments_muB": {"cell": 1.0, "C133": 0.49, "Zr112": 0.22, "N132": 0.11}, "gap_eV": {"r²SCAN+rVV10": 1.55, "HSE06-D3(BJ)": 2.16}, "dipole_e_Å": 0.24}, {"state": "the surface after the step", "is": "a minimum", "stiff_vibrations_per_cm": [1487, 3119, 3238], "bonded_neighbours_Å": {"C133": "H137 1.08, H138 1.08, N132 1.35"}, "bader_charges_e": {"C133": 0.43}, "moments_muB": {"cell": 1.0, "C133": 0.49, "Zr112": 0.23, "N132": 0.11}, "gap_eV": {"r²SCAN+rVV10": 1.56, "HSE06-D3(BJ)": 2.17}, "band_edges_from_the_vacuum_eV": {"r²SCAN+rVV10": {"highest_filled": -3.22, "lowest_empty": -1.66}, "HSE06-D3(BJ)": {"highest_filled": -3.58, "lowest_empty": -1.41}}, "dipole_e_Å": 0.25}, {"state": "the leaving gas", "is": "a molecule of H₂", "lengths_Å": {"H140–H139": 0.74}, "stiff_vibrations_per_cm": [4428], "bonded_neighbours_Å": {"H139": "H140 0.74", "H140": "H139 0.74"}, "bader_charges_e": {"H139": 0.0, "H140": 0.0}, "homo_lumo_gap_eV": {"r²SCAN+rVV10": 10.91, "HSE06-D3(BJ)": 11.49}}]}, "structures": {"about": "Positions in Å of the reacting groups and the atoms that hold them, with the vacuum along +z. The slab is periodic in its plane, so two bonded atoms may be printed a cell apart. The minima and saddles are r²SCAN+rVV10's.", "the path's start": "N132 0.70 11.51 16.63; C133 0.48 10.83 17.85; H137 1.41 10.44 18.28; H138 -0.05 11.44 18.60; H139 -0.21 9.91 17.69; H140 -1.01 8.90 17.44", "the path's end": "N132 0.70 11.54 16.66; C133 0.52 10.98 17.87; H137 1.36 10.53 18.37; H138 -0.46 10.97 18.33; H139 -0.62 8.89 15.37; H140 -0.79 8.89 14.65"}, "notes_on_the_results": {"doubts": ["The prepared surface is metastable. In r²SCAN+rVV10 the step before also gave a product 0.29 eV lower, in which a further proton or ligand had moved."]}, "run_times": ["search for the lowest product with the learned potential PET-MAD and D3(BJ), 2 runs (140 to 149 atoms): 724 to 1,215 s each on 16 vCPUs (AMD EPYC).", "first guesses at the step's saddles with the learned potential PET-MAD and D3(BJ) (149 atoms): 627 s on 16 vCPUs (AMD EPYC).", "relaxations with a learned potential, and not DFT (139 atoms): 58 s on one shared H100.", "checks of the proposed structures with the learned potential PET-MAD and D3(BJ) (149 atoms): 53 s on 8 vCPUs (AMD EPYC).", "r²SCAN+rVV10 relaxation in our DFT code, with the learned potential PET-MAD choosing the steps, 11 runs (112 to 139 atoms): 32 to 1,065 s each on 16 vCPUs (AMD EPYC, Intel Xeon).", "r²SCAN+rVV10 single point in our DFT code, with a search for lower electronic states, 13 runs (112 to 140 atoms): 43 to 220 s each on 16 vCPUs (AMD EPYC, Intel Xeon).", "r²SCAN+rVV10 relaxation of a molecule in our DFT code, with the learned potential PET-MAD choosing the steps (37 atoms): 56 s on 16 vCPUs (AMD EPYC).", "r²SCAN+rVV10 single point of a molecule in our DFT code, with a search for lower electronic states (37 atoms): 48 s on 16 vCPUs (AMD EPYC).", "r²SCAN+rVV10 relaxation of a molecule in our DFT code, with the learned potential PET-MAD choosing the steps, 2 runs (1 to 2 atoms): 14 to 27 s each on 8 vCPUs (AMD EPYC).", "r²SCAN+rVV10 single point of a molecule in our DFT code, with a search for lower electronic states, 2 runs (1 to 2 atoms): 17 to 27 s each on 8 vCPUs (AMD EPYC).", "r²SCAN+rVV10 search for saddles and their ends in our DFT code, with the learned potential PET-MAD choosing the steps (140 atoms): 7,579 s on 16 vCPUs (Intel Xeon).", "rev-vdW-DF2 single point of a molecule in our DFT code, with a search for lower electronic states, 2 runs (1 to 2 atoms): 17 to 19 s each on 8 vCPUs (AMD EPYC, Intel Xeon).", "RPBE single point of a molecule in our DFT code, with a search for lower electronic states, 2 runs (1 to 2 atoms): 10 to 11 s each on 8 vCPUs (AMD EPYC, Intel Xeon).", "HSE06-D3(BJ) single point of a molecule in our DFT code, with a search for lower electronic states, 2 runs (1 to 2 atoms): 9 to 19 s each on 8 vCPUs (AMD EPYC).", "ωB97M-V single point of a molecule in our DFT code, with a search for lower electronic states, 2 runs (1 to 2 atoms): 31 to 79 s each on 8 vCPUs (AMD EPYC, Intel Xeon).", "rev-vdW-DF2 single point in our DFT code, with a search for lower electronic states (139 atoms): 42 s on 16 vCPUs (AMD EPYC).", "RPBE single point in our DFT code, with a search for lower electronic states (139 atoms): 24 s on 16 vCPUs (AMD EPYC).", "HSE06-D3(BJ) single point in our DFT code, with a search for lower electronic states (139 atoms): 14 s on one H200.", "ωB97M-V single point in our DFT code, with a search for lower electronic states (139 atoms): 27 s on one H200.", "rev-vdW-DF2 single points on 3 structures in our DFT code, with a search for lower electronic states (140 atoms): 802 s on 16 vCPUs (Intel Xeon).", "RPBE single points on 3 structures in our DFT code, with a search for lower electronic states (140 atoms): 534 s on 16 vCPUs (Intel Xeon).", "HSE06-D3(BJ) single points on 3 structures in our DFT code, with a search for lower electronic states (140 atoms): 831 s on 16 vCPUs (AMD EPYC).", "ωB97M-V single points on 3 structures in our DFT code, with a search for lower electronic states (140 atoms): 17,632 s on 16 vCPUs (Intel Xeon).", "r²SCAN+rVV10 force constants by finite differences in our DFT code, 4 runs (138 to 140 atoms): 292 to 1,291 s each on 16 vCPUs (AMD EPYC, Intel Xeon).", "r²SCAN+rVV10 force constants by finite differences in our DFT code, 2 runs (1 to 2 atoms): 34 to 39 s each on 8 vCPUs (AMD EPYC)."]}